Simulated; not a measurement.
{"formula": "Ba2YNpO6", "space_group": "C2/m", "property": "altermagnetism and spin splitting", "method": {"name": "r²SCAN", "program": "dft", "known_error": "Its classing of a given order agreed with a second analysis for all 137 antiferromagnets in our tests, so it is as sure as the calculated order and structure."}, "notes": ["These values belong to the calculated collinear order, which may well not be the real one, and another order would have others.", "The values leave out spin–orbit coupling.", "The remaining notes are on the crystal's structure and ground state.", "A partly filled 5f shell has several states in r²SCAN, and a calculation can end in one that is up to 0.1 eV per atom above the lowest, with another gap and another ranking of the magnetic orders. An order of the 5f electrons can distort a crystal far more here than it really does: in our tests it strained a cubic one by 3.5%.", "The moments on neptunium are the spins alone, without the orbital moment, which opposes the spin and is usually as large or larger. The real moments on neptunium, and their order, may be quite different, or they may vanish.", "r²SCAN puts the filled 5f levels of neptunium too high and the empty ones too low, so the real gap may be much wider than r²SCAN's, as it was by 1.5 to 2 eV in our tests of three dioxides.", "With spin–orbit coupling a gap in r²SCAN is usually too narrow, so it needn't be nearer the real one than the gap without.", "r²SCAN can choose the wrong magnetic order, or give one to a crystal that really has none."], "caution": "The crystal's structure or ground state is in some doubt; see the notes after the results.", "structure": {"cell": {"a": 10.601, "b": 6.12, "c": 6.189, "beta": 125.44}, "sites": [["Ba", "4i", 0.2511, 0, 0.758], ["Y", "2a", 0, 0, 0], ["Np", "2d", 0, 0.5, 0.5], ["O", "4i", 0.2573, 0, 0.3263], ["O", "8j", 0.0394, 0.2565, 0.7837]], "relaxed_in": "r²SCAN", "starting_structure": "a calculated one from the Alexandria database"}, "values": {"is_altermagnet": false, "largest_spin_moment_within_a_sphere_μB": 1.82}, "ground_state": {"method": "r²SCAN", "program": "dft", "energy_above_hull_meV_per_atom": 0, "magnetic_order": "antiferromagnetic", "kind_of_order_is_decided_in_this_method": false}, "notes_on_the_results": {"notes": ["In the calculated order, spins are opposed in 2/3 of the Np–Np pairs at 6.12 Å and in half at 6.14 Å. The real crystal's pattern can be another.", "It isn't an altermagnet, since a translation takes one spin's atoms to the other's, which makes the two spins' bands the same at every k-point. None of the orders that were searched is one.", "The remaining notes are on the crystal's structure and ground state.", "The crystal's relaxation began in space group I4/m with 10 atoms in the primitive cell, and didn't keep that symmetry.", "The magnetic order is undecided, since the lowest states are too close to rank with confidence.", "The gap depends on the order: in r²SCAN and on the same k-points, another state, with a net moment of 2.0 μB per formula unit, has a gap that is 0.11 eV narrower."]}}